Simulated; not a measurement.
{"formula": "RbY(SeO3)2", "space_group": "Pnma", "property": "Bader charges", "method": {"name": "r²SCAN, with Bader's analysis of the density", "program": "our DFT code", "known_error": "In our tests on over 100 crystals, our DFT code's and VASP's mean charges of an element differed by 0.01 e in the median, and by about 0.3 e at most, in perchlorates, where our DFT code's match a calculation with all the electrons."}, "notes": ["A Bader charge is not an oxidation state: in a salt it's usually smaller, and in an alloy it also counts how the atoms share the space.", "Our own script averages the atoms' charges, and gives any maximum of the density on a bond between two like atoms of a non-metal or metalloid to those atoms.", "The remaining notes are on the crystal's structure and ground state.", "The gap in r²SCAN is typically 20 to 30% too narrow, by our tests."], "structure": {"cell": {"a": 13.838, "b": 5.78, "c": 8.812}, "sites": [["Rb", "4c", 0.1265, 0.25, 0.009], ["Y", "4c", 0.399, 0.25, 0.1904], ["Se", "4c", 0.2028, 0.25, 0.4824], ["Se", "4c", 0.4379, 0.25, 0.7856], ["O", "4c", 0.3191, 0.25, 0.4172], ["O", "4c", 0.4749, 0.25, 0.9677], ["O", "8d", -0.0001, 0.5216, 0.2122], ["O", "8d", 0.205, 0.0211, 0.6029]], "relaxed_in": "r²SCAN", "starting_structure": "a measured one from the Crystallography Open Database"}, "values": {"mean_charges_e": {"Rb": 0.88, "Y": 2.33, "Se": 2.07, "O": -1.22}, "mean_basin_volumes_Å3": {"Rb": 25.9, "Y": 12.7, "Se": 17.8, "O": 16.9}}, "ground_state": {"method": "r²SCAN", "program": "our DFT code", "energy_above_hull_meV_per_atom": 0, "magnetic_order": "none"}, "run_times": {"this_property": ["Our DFT code, r²SCAN single point with Bader charges (40 atoms, 60 k-points): 29 s on 16 vCPUs (AMD EPYC)."]}}